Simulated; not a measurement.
{"formula": "BeTe", "space_group": "P6_3mc", "property": "point defect", "of": {"defect": "O on Te's site"}, "method": {"name": "HSE06 supercell at one k-point, with the atoms held where r²SCAN left them after a search in PBEsol, and corrected for its size", "program": "VASP 6.6.1, with our DFT code for the band gap and the permittivities, and pydefect 0.10.1 for the correction"}, "notes": ["Charges from +2 to −2 were calculated, in a supercell of 48 atoms whose images lie 10.3 Å apart. There, at one mean-value k-point, away from Γ, VASP relaxed 19 defect structures with PBEsol, and then, with r²SCAN, the best at each charge that the defect held. A relaxation stops, often at its first step in the second functional, once it is predicted to gain under 4 meV more in the first or 8 meV in the second, and that gain is counted. One that runs out of steps may have up to 50 meV left. The size correction (after Kumagai and Oba) uses a static permittivity of 7.9 to 8.3 by axis.", "An electron that might trap itself beside it wasn't sought. Only the nearest neighbours are listed, so longer bonds may be left out.", "The remaining notes are on the crystal's structure and ground state.", "The gap in r²SCAN is typically 20 to 30% too narrow, by our tests.", "With spin–orbit coupling a gap in r²SCAN is usually too narrow, so it needn't be nearer the real one than the gap without."], "caution": "Some of these results are doubtful; see the notes after them.", "values": {"host_band_gap_eV": 2.92, "stable_charges": [0, -2], "transition_levels": [{"charges": "0/-2", "above_valence_band_eV": 1.72, "below_conduction_band_eV": 1.2}]}, "structure": {"cell": {"a": 3.987, "c": 6.582}, "sites": [["Be", "2b", "1/3", "2/3", 0], ["Te", "2b", "1/3", "2/3", 0.3736]], "relaxed_in": "r²SCAN", "starting_structure": "a calculated one from the Materials Project"}, "ground_state": {"method": "r²SCAN", "program": "our DFT code", "energy_above_hull_meV_per_atom": 6, "magnetic_order": "none"}, "notes_on_the_results": {"notes": ["VASP then ran HSE06 on three of the defect's structures and on the perfect cell, with the atoms held. Those are the states that were stable in r²SCAN or might become so, and the hybrid hasn't tested any other charge. The valence-band top is the perfect cell's highest level, moved by r²SCAN's step from its k-point to the true top, and the gap of 2.9 eV is HSE06's by our DFT code. These values leave out spin–orbit coupling, which narrows the ground state's gap by 0.29 eV.", "As the Fermi level rises through the gap, the defect's charge goes from 0 to −2. (0/−2) lies 1.72 eV above the valence-band top and 1.20 eV below the conduction-band bottom. It takes more than one electron at once (negative U), and there the charge −1 lies 0.69 eV higher. No positive state was found to be stable in the gap.", "Counting from the valence-band top, the study from r²SCAN's energies, in the same gap, has (0/−2) at 1.75 eV.", "At a charge of 0, it has 3 Be at 1.62 Å, where Te had 4 Be at 2.45 Å (of which 1 Be is now 3.72 Å away), and lies 0.7 Å off the site, and 4 Be atoms have moved 0.6 to 0.7 Å off their sites. At a charge of −2, it has 3 Be at 1.47 to 1.60 Å, where Te had 4 Be at 2.45 Å (of which 1 Be is now 3.37 Å away), and lies 1.0 Å off the site, and one Be atom has moved 2.6 Å towards the defect's site.", "HSE06 often makes so wide a gap too narrow, by a few tenths of an eV or, in the widest, by over 2 eV, so levels may lie further from one edge or both than is given, and one just inside the true gap may be missed.", "The remaining notes are on the crystal's structure and ground state.", "The crystal lies 6 meV per atom above another structure of this formula, one from the Materials Project in space group F-43m."], "on_the_method": {"known_error": "This sort of defect wasn't checked systematically, but donors' levels deeper than 0.1 eV were 0.3 eV from measured ones on average, and anion vacancies' 0.5 eV."}}, "run_times": {"this_property": ["Our DFT code, r²SCAN single point (4 atoms, 144 k-points): 3 s on 4 vCPUs (AMD EPYC).", "Our DFT code, HSE06 single point (4 atoms, 144 k-points): 9 s on 16 vCPUs (AMD EPYC).", "Our DFT code, r²SCAN single point with band energies (4 atoms, 320 k-points, bands at 4 k-points): 8 s on 4 vCPUs (AMD EPYC).", "Our DFT code, r²SCAN DFPT Γ-point phonons, permittivity and Born charges with their ground state (4 atoms, 144 k-points, 600-point k-mesh for the density and further k-points of its own for the field's response): 31 s on 4 vCPUs (AMD EPYC).", "pydefect, finite-size charge corrections, 19 runs: 2 to 5 s each on 4 vCPUs (AMD EPYC), summing to 59 s.", "Its runs, timed or not, include those on the perfect crystal, and the semilocal search for the defect's structures."]}}